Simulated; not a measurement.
{"material": "amorphous Zr₀.₆Al₀.₄O₁.₈ on monolayer WS₂", "family": "amorphous insulators on monolayer channels", "design": {"channel": "WS2", "host": "Zr", "guest": "Al", "share": 0.4, "nitrogen": 0}, "what": "one periodic stack of amorphous Zr₀.₆Al₀.₄O₁.₈ and monolayer WS₂, with two interfaces", "formula": "Al16W12Zr24H8O76S24", "method": "A stack is periodic, with one perfect trigonal prismatic sheet of 12 formula units between the two faces of a film of the insulator. The film was melted and quenched alone by the learned potential PET-MAD, with every mass set to 25 u, and four hydrogens on each face, which extra anions balance (two H₂O in an oxide). Restraints kept it within 21 Å, the anions apart, and each hydrogen on an anion near its face. That potential, with D3's dispersion, laid the sheet on the film and set the stack's height. Then r²SCAN+rVV10 relaxed its atoms for up to about eight steps at Γ, and r²SCAN at one other k-point lined up the sheet and the film's middle by the potentials at their atoms. The insulator's edges are medians over 6 cells of the glass alone, which PET-MAD quenched and r²SCAN relaxed. They are from PBE0 with 1/ε∞ of exact exchange, in one snapshot of PET-MAD's zero-point and 300 K vibrations. The sheet is cut from the 2H crystal, as r²SCAN+rVV10 relaxes that. Its edges are the free sheet's in HSE06, each moved as spin–orbit coupling moves r²SCAN's. The code is our DFT code, but for the crystal, the spin–orbit shifts and the glass's ε∞, which are VASP's.", "check_against_measurements": {"summary": "This method failed its check, against 20 barriers for holes by photoemission on MoS₂ and WS₂ of one or more layers. A change of insulator was 1.31 eV off (root mean square), where 0.5 was allowed and predicting no change gives 1.28. The values were 1.0 eV off, and the worst, one each of TiO₂ and ZnO, 2.5 eV. Three changes of channel on silica were 0.95 eV off, against 0.57. Six conduction edges by internal photoemission were from 0.4 eV too low to 1.4 eV too high. These figures are from before hydrogen was tethered to the anions in the melt. The channel's gap, which the barrier for electrons subtracts, is unchecked, as are the density, the permittivity and the bonds.", "properties": {}}, "caveats": ["The barriers rest on the dipoles of the film's faces, which the potential and the assumed amount of hydrogen set, and the standard errors leave that out. The potential feels no long-range field, and nothing keeps a film unpolarised. So a stack's barriers are for the film's middle, between faces whose own can differ by 2 eV. An insulator that is grown on a sheet may meet it quite differently, and its screening of the sheet's gap isn't included.", "A stack has a gap if r²SCAN gives it over 0.3 eV at its one k-point. The others are averaged in, and the mean is unsound if they are the majority.", "By our own rule, a cell is partly crystallised if its cations' strongest Bragg peak is over half a perfect crystal's. Glassy ones have 0.15 to 0.4 of it, and some lie between.", "The hybrid's gaps of these glasses can miss those of real films by about 2 eV either way. Silica's is 9.9 eV against a measured 8.9 (Afanas'ev and Stesmans, 2000).", "The quick quench leaves defects in some films, such as molecules of water, or silicon with under four anions."], "against_photoemission": "This very pair wasn't compared. In the check's ZrO₂ on monolayer WS₂, the barrier for holes is 0.57 eV below one group's measured value. This design may miss by another amount.", "this_stack": {"electron_barrier_ev": 2.021, "hole_barrier_ev": 1.969, "r2scan_gap_at_one_k_point_ev": 2.498}, "mean_of_all_stacks": {"electron_barrier_ev": 1.717, "hole_barrier_ev": 2.273, "percent_with_a_gap": 100.0}, "partly_crystallised": false, "strongest_bragg_peak_of_the_cations": 0.25, "closest_pair_across_without_hydrogen": {"atoms": "S–O", "angstrom": 3.09}, "hydrogens_on_no_anion": 0, "quench_ps": 14.7, "structure_from_learned_potential": {"lattice_angstrom": [[10.97, 0.0, 0.0], [-5.485, 9.5, 0.0], [0.0, 0.0, 26.007]], "sites_fractional": [["W", 0.1683, 0.6674, 0.058], ["S", 0.8352, 0.3337, 0.9973], ["S", 0.8342, 0.3348, 0.1172], ["W", 0.3344, 0.0006, 0.0576], ["S", 0.002, 0.6678, 0.998], ["S", 0.0009, 0.6669, 0.1175], ["W", 0.1673, 0.1667, 0.0576], ["S", 0.8344, 0.8338, 0.9976], ["S", 0.8343, 0.8339, 0.1177], ["W", 0.3348, 0.5005, 0.0581], ["S", 0.0008, 0.1674, 0.9977], ["S", 0.0007, 0.1673, 0.1177], ["W", 0.5011, 0.8338, 0.0578], ["S", 0.168, 0.4999, 0.9985], ["S", 0.1674, 0.5004, 0.118], ["W", 0.5009, 0.3336, 0.0573], ["S", 0.1676, 0.0004, 0.9975], ["S", 0.1678, 0.0007, 0.1176], ["W", 0.6677, 0.667, 0.0576], ["S", 0.3337, 0.3343, 0.9976], ["S", 0.3343, 0.3336, 0.1176], ["W", 0.8345, 0.0002, 0.0576], ["S", 0.5005, 0.6669, 0.9978], ["S", 0.5013, 0.6674, 0.1178], ["W", 0.6679, 0.1678, 0.0574], ["S", 0.3344, 0.8336, 0.9978], ["S", 0.3346, 0.8344, 0.1177], ["W", 0.834, 0.5003, 0.0572], ["S", 0.5012, 0.1669, 0.9973], ["S", 0.5019, 0.1679, 0.1175], ["W", 0.0011, 0.8342, 0.0577], ["S", 0.6675, 0.5005, 0.9973], ["S", 0.6676, 0.5001, 0.1173], ["W", 0.0006, 0.3334, 0.0579], ["S", 0.6678, 0.0007, 0.9976], ["S", 0.6679, 0.0013, 0.1172], ["Zr", 0.1139, 0.2799, 0.3377], ["Zr", 0.9749, 0.257, 0.4527], ["O", 0.159, 0.2129, 0.6237], ["O", 0.5464, 0.1156, 0.7221], ["O", 0.4191, 0.4135, 0.5692], ["Al", 0.9519, 0.1144, 0.6456], ["O", 0.6783, 0.9496, 0.3555], ["O", 0.1556, 0.1185, 0.3357], ["Zr", 0.267, 0.2867, 0.5142], ["Zr", 0.8671, 0.6972, 0.4093], ["Zr", 0.576, 0.4029, 0.3975], ["O", 0.4684, 0.7177, 0.3991], ["Zr", 0.3063, 0.0942, 0.3686], ["Zr", 0.1776, 0.0448, 0.6133], ["O", 0.9516, 0.8481, 0.4657], ["O", 0.5233, 0.1963, 0.4161], ["O", 0.0501, 0.6317, 0.309], ["O", 0.7708, 0.5039, 0.3613], ["O", 0.5231, 0.6083, 0.7329], ["Al", 0.4797, 0.427, 0.7378], ["O", 0.3841, 0.9123, 0.5157], ["O", 0.4274, 0.4078, 0.6703], ["Zr", 0.5933, 0.5445, 0.5063], ["Zr", 0.0324, 0.6705, 0.7184], ["O", 0.7162, 0.7964, 0.6604], ["O", 0.4068, 0.1472, 0.6164], ["O", 0.4506, 0.6479, 0.6334], ["O", 0.0976, 0.7423, 0.5217], ["O", 0.8356, 0.0049, 0.5901], ["O", 0.7837, 0.2406, 0.4408], ["Al", 0.7541, 0.1968, 0.6228], ["O", 0.8207, 0.8301, 0.3634], ["O", 0.4297, 0.2987, 0.3491], ["O", 0.2347, 0.0329, 0.6958], ["Al", 0.4363, 0.0359, 0.5669], ["O", 0.759, 0.0685, 0.6681], ["Zr", 0.39, 0.9815, 0.678], ["O", 0.0747, 0.8451, 0.3556], ["O", 0.504, 0.8742, 0.6869], ["O", 0.9994, 0.6169, 0.4169], ["O", 0.9656, 0.2926, 0.6361], ["O", 0.7675, 0.2513, 0.3297], ["Al", 0.7083, 0.3169, 0.7204], ["O", 0.7444, 0.7169, 0.55], ["O", 0.2056, 0.3708, 0.8762], ["O", 0.537, 0.1681, 0.5179], ["O", 0.2549, 0.6612, 0.4587], ["Al", 0.1873, 0.2749, 0.818], ["O", 0.0182, 0.3737, 0.295], ["Al", 0.1174, 0.9151, 0.5], ["O", 0.42, 0.0237, 0.3339], ["O", 0.6899, 0.2998, 0.6508], ["O", 0.9857, 0.123, 0.5014], ["Al", 0.0133, 0.396, 0.5696], ["O", 0.6103, 0.3891, 0.7423], ["Zr", 0.2735, 0.4462, 0.6227], ["O", 0.6985, 0.8706, 0.4562], ["O", 0.9561, 0.1408, 0.3902], ["O", 0.014, 0.903, 0.5636], ["O", 0.1353, 0.1059, 0.8019], ["Zr", 0.0664, 0.0081, 0.7353], ["Al", 0.6652, 0.0461, 0.7284], ["O", 0.2503, 0.7812, 0.7114], ["O", 0.9191, 0.1039, 0.2908], ["O", 0.1498, 0.6333, 0.8964], ["Zr", 0.0033, 0.3476, 0.7245], ["O", 0.2375, 0.0913, 0.5332], ["O", 0.0709, 0.5809, 0.7814], ["Zr", 0.6019, 0.0833, 0.3687], ["O", 0.1635, 0.3752, 0.5536], ["Zr", 0.9348, 0.46, 0.353], ["O", 0.8986, 0.4626, 0.7078], ["Al", 0.0848, 0.6173, 0.4746], ["O", 0.295, 0.4509, 0.3473], ["O", 0.4517, 0.3617, 0.468], ["O", 0.0872, 0.3473, 0.7946], ["O", 0.6141, 0.9047, 0.7708], ["O", 0.1995, 0.3286, 0.4487], ["O", 0.9875, 0.9628, 0.6568], ["O", 0.0708, 0.4205, 0.3956], ["O", 0.7949, 0.2251, 0.7487], ["O", 0.6631, 0.43, 0.5544], ["O", 0.9729, 0.8001, 0.745], ["O", 0.6438, 0.6213, 0.4175], ["Al", 0.5778, 0.6199, 0.6681], ["O", 0.8208, 0.2762, 0.562], ["Zr", 0.3827, 0.6877, 0.7273], ["Zr", 0.1668, 0.5412, 0.8355], ["O", 0.769, 0.1968, 0.2206], ["Zr", 0.7347, 0.3299, 0.5015], ["O", 0.2183, 0.4949, 0.6965], ["O", 0.7443, 0.502, 0.4645], ["O", 0.2757, 0.8941, 0.6056], ["O", 0.1353, 0.5645, 0.5971], ["O", 0.3641, 0.3861, 0.7923], ["O", 0.5698, 0.0439, 0.6082], ["O", 0.5163, 0.9699, 0.4333], ["O", 0.5996, 0.8552, 0.5433], ["Zr", 0.6213, 0.8832, 0.6187], ["Al", 0.8582, 0.0019, 0.346], ["Al", 0.6507, 0.7901, 0.3939], ["O", 0.6957, 0.5665, 0.645], ["O", 0.4399, 0.5927, 0.4888], ["Zr", 0.8307, 0.9223, 0.5164], ["Zr", 0.3025, 0.5315, 0.4167], ["O", 0.0092, 0.16, 0.7137], ["O", 0.3507, 0.6442, 0.8023], ["Al", 0.858, 0.2212, 0.277], ["Zr", 0.4739, 0.802, 0.4798], ["Al", 0.4333, 0.0518, 0.4659], ["O", 0.9881, 0.4439, 0.5017], ["Zr", 0.5599, 0.3644, 0.6195], ["O", 0.01, 0.7129, 0.6371], ["O", 0.2556, 0.0018, 0.4448], ["Al", 0.1341, 0.722, 0.5884], ["Zr", 0.8592, 0.7666, 0.6179], ["H", 0.1076, 0.6227, 0.2832], ["H", 0.0832, 0.771, 0.3348], ["H", 0.7507, 0.1183, 0.1992], ["H", 0.0456, 0.894, 0.3319], ["H", 0.2516, 0.3719, 0.9079], ["H", 0.6442, 0.9084, 0.8055], ["H", 0.3875, 0.4817, 0.8026], ["H", 0.1105, 0.6645, 0.9228]]}, "structure_after_r2scan": {"lattice_angstrom": [[10.97, 0.0, 0.0], [-5.485, 9.5, 0.0], [0.0, 0.0, 26.007]], "sites_fractional": [["W", 0.1763, 0.6842, 0.0557], ["S", 0.843, 0.351, 0.9949], ["S", 0.8427, 0.3516, 0.1157], ["W", 0.3429, 0.0177, 0.0557], ["S", 0.0093, 0.6848, 0.9958], ["S", 0.009, 0.684, 0.1159], ["W", 0.1756, 0.184, 0.0557], ["S", 0.8427, 0.8509, 0.9952], ["S", 0.8426, 0.8509, 0.116], ["W", 0.3428, 0.5176, 0.0559], ["S", 0.0093, 0.1843, 0.9953], ["S", 0.009, 0.1843, 0.1161], ["W", 0.5088, 0.8504, 0.0555], ["S", 0.1764, 0.5173, 0.9957], ["S", 0.1758, 0.5174, 0.1162], ["W", 0.5096, 0.3507, 0.0556], ["S", 0.1761, 0.0178, 0.9953], ["S", 0.1762, 0.0177, 0.1161], ["W", 0.676, 0.6842, 0.0556], ["S", 0.3425, 0.3509, 0.9955], ["S", 0.3428, 0.3506, 0.116], ["W", 0.8429, 0.0175, 0.0555], ["S", 0.509, 0.6838, 0.9952], ["S", 0.5096, 0.6844, 0.116], ["W", 0.6763, 0.1849, 0.0555], ["S", 0.3424, 0.8508, 0.9952], ["S", 0.3427, 0.8509, 0.116], ["W", 0.8423, 0.5172, 0.0554], ["S", 0.5093, 0.1841, 0.9952], ["S", 0.5099, 0.1844, 0.1161], ["W", 0.0094, 0.8515, 0.0558], ["S", 0.6757, 0.5175, 0.9952], ["S", 0.6761, 0.5174, 0.1159], ["W", 0.0091, 0.3509, 0.0556], ["S", 0.676, 0.0175, 0.9953], ["S", 0.6757, 0.0172, 0.1153], ["Zr", 0.1128, 0.2763, 0.3384], ["Zr", 0.971, 0.2513, 0.4527], ["O", 0.1552, 0.2061, 0.6241], ["O", 0.5459, 0.1082, 0.7237], ["O", 0.4178, 0.4062, 0.5686], ["Al", 0.9506, 0.1083, 0.6478], ["O", 0.6752, 0.9463, 0.3566], ["O", 0.156, 0.1153, 0.3374], ["Zr", 0.2652, 0.2799, 0.514], ["Zr", 0.8668, 0.6955, 0.4093], ["Zr", 0.5766, 0.4017, 0.3975], ["O", 0.4654, 0.7139, 0.4007], ["Zr", 0.3106, 0.0944, 0.3693], ["Zr", 0.175, 0.0388, 0.6146], ["O", 0.9482, 0.8453, 0.4664], ["O", 0.5198, 0.1937, 0.4181], ["O", 0.049, 0.6309, 0.3084], ["O", 0.7716, 0.5036, 0.3615], ["O", 0.5107, 0.5993, 0.7326], ["Al", 0.4731, 0.4201, 0.7376], ["O", 0.3782, 0.9065, 0.5171], ["O", 0.4254, 0.4021, 0.6696], ["Zr", 0.5921, 0.5392, 0.507], ["Zr", 0.0272, 0.663, 0.7142], ["O", 0.7121, 0.7906, 0.6632], ["O", 0.4037, 0.1428, 0.6169], ["O", 0.45, 0.6436, 0.6316], ["O", 0.0924, 0.7365, 0.5214], ["O", 0.8333, 0.9903, 0.5932], ["O", 0.7776, 0.2324, 0.4405], ["Al", 0.7527, 0.1909, 0.6244], ["O", 0.8173, 0.8271, 0.3641], ["O", 0.4342, 0.2966, 0.3481], ["O", 0.2348, 0.0286, 0.697], ["Al", 0.4316, 0.0296, 0.5684], ["O", 0.7545, 0.0603, 0.669], ["Zr", 0.3898, 0.9756, 0.6792], ["O", 0.0682, 0.8388, 0.3564], ["O", 0.5026, 0.863, 0.6942], ["O", 0.9983, 0.613, 0.4173], ["O", 0.9584, 0.2846, 0.6372], ["O", 0.7694, 0.2503, 0.331], ["Al", 0.7017, 0.308, 0.7213], ["O", 0.7399, 0.7117, 0.5501], ["O", 0.2083, 0.3664, 0.8766], ["O", 0.5346, 0.1615, 0.5197], ["O", 0.2518, 0.6537, 0.461], ["Al", 0.185, 0.2642, 0.8196], ["O", 0.0189, 0.3724, 0.2957], ["Al", 0.1137, 0.9108, 0.5005], ["O", 0.4252, 0.0243, 0.3358], ["O", 0.6865, 0.293, 0.6512], ["O", 0.979, 0.1182, 0.5026], ["Al", 0.0086, 0.3887, 0.5703], ["O", 0.6022, 0.3802, 0.7419], ["Zr", 0.2744, 0.4394, 0.6217], ["O", 0.695, 0.8674, 0.4571], ["O", 0.9534, 0.1353, 0.3906], ["O", 0.0118, 0.8983, 0.5642], ["O", 0.1365, 0.0959, 0.804], ["Zr", 0.0654, 0.0011, 0.7373], ["Al", 0.6646, 0.0371, 0.7308], ["O", 0.2457, 0.7748, 0.7081], ["O", 0.9168, 0.1011, 0.2913], ["O", 0.1163, 0.6202, 0.8866], ["Zr", 0.0009, 0.3448, 0.7264], ["O", 0.235, 0.0858, 0.5338], ["O", 0.0958, 0.5592, 0.7677], ["Zr", 0.6059, 0.084, 0.3719], ["O", 0.1606, 0.3701, 0.5543], ["Zr", 0.936, 0.4593, 0.353], ["O", 0.888, 0.4583, 0.7103], ["Al", 0.0811, 0.6109, 0.4751], ["O", 0.2957, 0.4428, 0.35], ["O", 0.4474, 0.3587, 0.4671], ["O", 0.077, 0.329, 0.7974], ["O", 0.6494, 0.9217, 0.7785], ["O", 0.1936, 0.3221, 0.4501], ["O", 0.9868, 0.9561, 0.659], ["O", 0.0689, 0.4149, 0.3959], ["O", 0.7945, 0.2217, 0.7482], ["O", 0.6622, 0.4245, 0.5546], ["O", 0.9762, 0.7913, 0.7465], ["O", 0.643, 0.6186, 0.4181], ["Al", 0.5727, 0.6149, 0.669], ["O", 0.8151, 0.2656, 0.5623], ["Zr", 0.3594, 0.6687, 0.7293], ["Zr", 0.1629, 0.5255, 0.8342], ["O", 0.7714, 0.2014, 0.221], ["Zr", 0.731, 0.3237, 0.5019], ["O", 0.2162, 0.4796, 0.6938], ["O", 0.7407, 0.4952, 0.4645], ["O", 0.2688, 0.8886, 0.6066], ["O", 0.1252, 0.5587, 0.5975], ["O", 0.3586, 0.3773, 0.7923], ["O", 0.5593, 0.0326, 0.6121], ["O", 0.5136, 0.9663, 0.4352], ["O", 0.599, 0.8576, 0.545], ["Zr", 0.6157, 0.8751, 0.6214], ["Al", 0.8541, 0.9979, 0.3461], ["Al", 0.6476, 0.7863, 0.395], ["O", 0.6909, 0.5633, 0.6441], ["O", 0.4402, 0.5899, 0.4902], ["Zr", 0.8261, 0.9179, 0.5172], ["Zr", 0.3027, 0.5271, 0.4187], ["O", 0.0104, 0.1553, 0.7151], ["O", 0.3511, 0.633, 0.8051], ["Al", 0.8583, 0.2204, 0.2774], ["Zr", 0.4713, 0.7985, 0.4816], ["Al", 0.4293, 0.047, 0.4674], ["O", 0.982, 0.4365, 0.5019], ["Zr", 0.5588, 0.3591, 0.6201], ["O", 0.0026, 0.7068, 0.6363], ["O", 0.2532, 0.9986, 0.4452], ["Al", 0.128, 0.7175, 0.588], ["Zr", 0.8532, 0.7656, 0.6183], ["H", 0.1049, 0.6229, 0.2816], ["H", 0.0775, 0.7686, 0.3333], ["H", 0.742, 0.118, 0.2009], ["H", 0.0486, 0.8993, 0.3347], ["H", 0.2698, 0.3803, 0.9052], ["H", 0.6815, 0.952, 0.8128], ["H", 0.386, 0.4737, 0.8034], ["H", 0.0767, 0.6549, 0.9118]]}, "definitions": "The barrier for holes is the channel's valence edge less the insulator's, and that for electrons is the insulator's conduction edge less the channel's. By our own rule, the glass's valence edge passes over one filled level for every 20 anions, which in oxides usually puts it 0.2 to 0.7 eV under the highest, and with nitrogen can put it further. Its conduction edge passes over up to as many empty levels that are spread over fewer than ten atoms.", "run_times": ["r²SCAN and HSE06 on the channel in our DFT code, 2 runs (3 to 12 atoms): 22 to 28 s each on 16 vCPUs (AMD EPYC, Intel Xeon).", "melt, quench and vibrations of the glass with PET-MAD, 6 runs (112 atoms): 2,454 to 3,212 s each on 4 vCPUs (AMD EPYC).", "r²SCAN relaxation of the glass in our DFT code, 6 runs (112 atoms): 98 to 473 s each on 16 vCPUs (AMD EPYC, Intel Xeon).", "levels of the glass in our DFT code, once with HSE06 and twice with dielectric-dependent PBE0, 6 runs (112 atoms): 279 to 484 s each on 16 vCPUs (AMD EPYC, Intel Xeon).", "melt and quench of the film with PET-MAD, 16 runs (124 atoms): 737 to 2,290 s each on 4 vCPUs (AMD EPYC, Intel Xeon).", "relaxation of the sheet on the film with PET-MAD and D3, 16 runs (160 atoms): 264 to 735 s each on 4 vCPUs (AMD EPYC, Intel Xeon).", "r²SCAN+rVV10 relaxation of the stack in our DFT code, 16 runs (160 atoms): 63 to 152 s each on 16 vCPUs (AMD EPYC, Intel Xeon)."]}